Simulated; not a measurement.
{"formula": "GdMoO4Br", "space_group": "P-1", "property": "phonon spectrum", "method": {"name": "harmonic phonons by finite displacements in r²SCAN", "program": "The DFT code for the forces and phonopy 4.13 for the interpolation, with our own scripts for the force constants and sums", "known_error": "In our tests of r²SCAN on magnetic insulators, mostly with a U, the highest optical frequency at Γ, without any longitudinal shift, was typically 1% from the measured one and at worst 35% (17 crystals), and the entropy, which lacks the spins' part, up to 22% too low (4)."}, "notes": ["The force constants are from frozen waves at 8 distinct wavevectors, on a superlattice that is at least 13 Å across.", "The LO–TO splitting is from Born charges and ε∞ found by perturbation theory with PBEsol+U, on the crystal as relaxed in PBEsol+U, with a U of 4.38 eV on Mo, so the longitudinal modes and the highest frequency are less sure than the rest.", "The optical frequencies at Γ are without the shift of the longitudinal modes.", "The sums over the modes are given whether or not the crystal survives to each temperature, and leave out anharmonicity, thermal expansion and the spins' part.", "The forces are those of its calculated ferrimagnetic order at 0 K.", "An instability between the calculated wavevectors could be missed, as could a weak one to a uniform strain.", "The Debye temperature is that of a Debye spectrum with the same mean frequency, and can lie far from the usual one, which rests on the sound waves.", "Wavevectors q are in the reciprocal axes of the conventional cell.", "The remaining notes are on the crystal's structure and ground state.", "The gap in r²SCAN is typically 20 to 30% too narrow, by our tests.", "r²SCAN can choose the wrong magnetic order, or give one to a crystal that really has none."], "caution": "Some of these results are doubtful; see the notes after them.", "values": {"has_imaginary_modes": false, "highest_frequency_cm-1": 976, "optical_frequencies_at_gamma_cm-1": [33, 34, 40, 51, 52, 56, 65, 69, 80, 80, 85, 90, 98, 103, 107, 109, 111, 114, 118, 124, 124, 128, 131, 134, 137, 141, 145, 152, 155, 160, 161, 164, 168, 170, 173, 182, 186, 204, 208, 212, 218, 218, 220, 224, 229, 271, 276, 278, 286, 289, 307, 310, 310, 320, 323, 328, 329, 330, 346, 347, 366, 383, 383, 405, 410, 749, 751, 786, 793, 811, 828, 834, 844, 854, 868, 884, 931, 945, 946, 953, 957], "highest_longitudinal_frequency_at_gamma_cm-1": 971, "frequencies_at_zone_boundary_cm-1": {"q = (0, 0, 1/2)": [21, 24, 33, 37, 38, 40, 45, 53, 55, 69, 69, 72, 77, 88, 89, 92, 94, 105, 113, 115, 117, 121, 122, 125, 127, 132, 132, 136, 144, 147, 156, 160, 160, 161, 167, 170, 170, 187, 188, 190, 206, 206, 214, 217, 221, 222, 229, 230, 272, 273, 282, 287, 290, 299, 309, 315, 321, 323, 325, 330, 337, 347, 350, 368, 381, 390, 395, 419, 750, 751, 791, 792, 814, 825, 849, 850, 868, 869, 925, 931, 945, 949, 954, 956], "q = (1/2, 0, 0)": [24, 34, 40, 48, 51, 52, 60, 64, 65, 70, 70, 81, 83, 88, 91, 91, 101, 106, 110, 110, 117, 122, 124, 133, 135, 136, 137, 142, 143, 146, 154, 155, 160, 160, 164, 164, 169, 176, 177, 180, 186, 203, 212, 222, 225, 226, 228, 234, 276, 281, 291, 292, 297, 301, 302, 313, 316, 323, 323, 328, 341, 351, 351, 366, 385, 386, 402, 418, 748, 752, 786, 791, 811, 819, 827, 837, 869, 873, 915, 940, 947, 953, 970, 976], "q = (1/2, 0, 1/2)": [28, 31, 43, 47, 52, 54, 55, 58, 67, 67, 80, 82, 84, 89, 92, 95, 96, 104, 110, 113, 114, 126, 126, 128, 133, 133, 139, 142, 144, 148, 149, 152, 155, 161, 162, 167, 172, 175, 178, 186, 188, 206, 215, 217, 224, 226, 231, 238, 272, 286, 287, 293, 297, 300, 305, 311, 312, 321, 323, 328, 345, 350, 352, 365, 379, 396, 399, 413, 746, 753, 789, 789, 809, 818, 831, 850, 852, 881, 926, 927, 949, 950, 971, 972], "q = (0, 1/2, 0)": [31, 37, 43, 47, 50, 54, 54, 56, 60, 69, 74, 81, 93, 97, 99, 102, 108, 110, 114, 115, 118, 118, 123, 128, 134, 136, 142, 142, 150, 151, 151, 153, 160, 162, 165, 165, 168, 170, 176, 189, 202, 206, 209, 219, 223, 224, 225, 230, 278, 282, 286, 291, 297, 304, 306, 307, 317, 322, 325, 331, 341, 348, 348, 366, 384, 385, 388, 404, 769, 787, 803, 809, 822, 831, 835, 840, 850, 898, 900, 922, 944, 946, 956, 958], "q = (0, 1/2, 1/2)": [32, 32, 43, 45, 48, 50, 55, 60, 64, 65, 83, 84, 88, 88, 99, 105, 110, 113, 115, 117, 118, 120, 124, 132, 133, 137, 139, 141, 142, 150, 150, 154, 161, 163, 163, 167, 169, 173, 175, 187, 204, 206, 208, 219, 220, 223, 226, 233, 274, 283, 290, 293, 297, 299, 305, 309, 317, 318, 333, 336, 337, 347, 348, 364, 383, 387, 390, 402, 773, 785, 795, 801, 819, 822, 842, 847, 872, 889, 892, 925, 945, 946, 955, 956], "q = (1/2, 1/2, 0)": [45, 48, 51, 52, 56, 66, 66, 71, 75, 79, 85, 86, 92, 95, 100, 103, 107, 111, 114, 114, 116, 122, 127, 128, 130, 135, 140, 143, 145, 147, 151, 156, 159, 161, 162, 166, 166, 170, 171, 180, 184, 203, 210, 220, 225, 229, 232, 238, 281, 286, 291, 296, 301, 301, 309, 312, 315, 321, 330, 333, 346, 350, 355, 365, 382, 383, 383, 395, 759, 763, 794, 801, 814, 816, 839, 844, 869, 889, 900, 928, 946, 952, 963, 972], "q = (1/2, 1/2, 1/2)": [46, 47, 51, 52, 57, 60, 69, 70, 73, 74, 86, 88, 88, 89, 103, 106, 109, 110, 116, 118, 119, 125, 129, 132, 134, 138, 139, 140, 142, 145, 146, 153, 157, 157, 163, 163, 165, 175, 175, 180, 182, 205, 215, 217, 220, 225, 238, 239, 278, 287, 293, 293, 300, 305, 310, 315, 315, 318, 330, 331, 346, 350, 352, 364, 381, 384, 385, 396, 760, 764, 792, 804, 806, 831, 841, 843, 862, 881, 916, 920, 948, 949, 963, 971]}, "dispersion_cm-1": {"(ζ, 0, 0)": {"ζ = 0": [0, 0, 0, 33, 34, 40, 51, 53, 56, 65, 69, 80, 81, 85, 90, 100, 103, 107, 109, 111, 114, 117, 124, 125, 128, 131, 134, 141, 142, 145, 152, 155, 160, 164, 166, 169, 173, 176, 186, 202, 204, 209, 212, 218, 219, 224, 227, 229, 273, 276, 278, 286, 290, 307, 310, 310, 320, 323, 328, 329, 332, 346, 350, 366, 383, 383, 410, 419, 750, 751, 787, 793, 811, 828, 834, 845, 854, 884, 924, 933, 946, 952, 957, 972], "ζ = 1/4*": [18, 28, 31, 37, 45, 52, 53, 57, 60, 67, 75, 80, 82, 86, 89, 95, 98, 107, 111, 113, 115, 121, 124, 127, 129, 132, 136, 141, 146, 147, 149, 153, 154, 160, 165, 168, 174, 177, 182, 189, 198, 206, 213, 221, 222, 226, 227, 233, 274, 280, 282, 289, 293, 302, 309, 315, 320, 322, 324, 328, 336, 347, 350, 366, 384, 384, 405, 420, 749, 751, 786, 793, 812, 819, 831, 846, 859, 879, 920, 935, 948, 951, 965, 974], "ζ = 1/2": [24, 34, 40, 48, 51, 52, 60, 64, 65, 70, 70, 81, 83, 88, 91, 91, 101, 106, 110, 110, 117, 122, 124, 133, 135, 136, 137, 142, 143, 146, 154, 155, 160, 160, 164, 164, 169, 176, 177, 180, 186, 203, 212, 222, 225, 226, 228, 234, 276, 281, 291, 292, 297, 301, 302, 313, 316, 323, 323, 328, 341, 351, 351, 366, 385, 386, 402, 418, 748, 752, 786, 791, 811, 819, 827, 837, 869, 873, 915, 940, 947, 953, 970, 976]}, "(0, ζ, 0)": {"ζ = 0": [0, 0, 0, 34, 34, 40, 51, 54, 56, 65, 69, 80, 81, 85, 90, 99, 103, 107, 109, 112, 114, 117, 124, 124, 128, 131, 134, 141, 145, 145, 152, 156, 160, 164, 164, 169, 173, 176, 184, 186, 204, 208, 212, 218, 220, 224, 228, 234, 273, 276, 278, 287, 291, 307, 310, 310, 321, 323, 329, 329, 332, 346, 347, 366, 383, 384, 406, 410, 751, 785, 793, 811, 823, 832, 834, 844, 854, 884, 894, 931, 945, 946, 956, 957], "ζ = 1/4*": [12, 25, 38, 40, 50, 52, 55, 58, 61, 66, 70, 78, 87, 88, 95, 100, 104, 108, 109, 112, 118, 120, 125, 126, 131, 134, 136, 139, 143, 148, 152, 156, 159, 162, 165, 169, 171, 176, 179, 187, 203, 207, 212, 217, 223, 225, 227, 232, 277, 278, 282, 290, 292, 305, 307, 312, 317, 323, 327, 331, 338, 346, 348, 366, 382, 386, 396, 408, 759, 787, 798, 809, 822, 832, 834, 841, 853, 890, 897, 928, 944, 946, 955, 958], "ζ = 1/2": [31, 37, 43, 47, 50, 54, 54, 56, 60, 69, 74, 81, 93, 97, 99, 102, 108, 110, 114, 115, 118, 118, 123, 128, 134, 136, 142, 142, 150, 151, 151, 153, 160, 162, 165, 165, 168, 170, 176, 189, 202, 206, 209, 219, 223, 224, 225, 230, 278, 282, 286, 291, 297, 304, 306, 307, 317, 322, 325, 331, 341, 348, 348, 366, 384, 385, 388, 404, 769, 787, 803, 809, 822, 831, 835, 840, 850, 898, 900, 922, 944, 946, 956, 958]}, "(0, 0, ζ)": {"ζ = 0": [0, 0, 0, 33, 34, 40, 51, 52, 56, 65, 70, 80, 81, 85, 90, 99, 103, 107, 109, 112, 114, 117, 124, 126, 130, 131, 134, 141, 145, 152, 154, 157, 160, 161, 164, 169, 173, 179, 186, 199, 204, 210, 212, 218, 219, 223, 224, 230, 271, 276, 278, 286, 289, 307, 310, 310, 323, 323, 328, 329, 331, 346, 354, 366, 383, 383, 405, 410, 750, 751, 789, 793, 811, 834, 841, 854, 856, 884, 920, 932, 945, 946, 955, 957], "ζ = 1/4*": [11, 19, 30, 34, 37, 42, 47, 52, 56, 59, 69, 72, 83, 88, 88, 94, 103, 107, 111, 112, 116, 120, 124, 126, 128, 129, 135, 135, 145, 148, 155, 158, 161, 161, 166, 170, 173, 179, 187, 197, 205, 208, 214, 217, 221, 222, 227, 230, 271, 276, 279, 287, 289, 303, 309, 314, 321, 324, 326, 329, 334, 347, 352, 367, 381, 386, 399, 416, 750, 751, 790, 793, 812, 829, 845, 852, 860, 879, 922, 932, 945, 948, 954, 956], "ζ = 1/2": [21, 24, 33, 37, 38, 40, 45, 53, 55, 69, 69, 72, 77, 88, 89, 92, 94, 105, 113, 115, 117, 121, 122, 125, 127, 132, 132, 136, 144, 147, 156, 160, 160, 161, 167, 170, 170, 187, 188, 190, 206, 206, 214, 217, 221, 222, 229, 230, 272, 273, 282, 287, 290, 299, 309, 315, 321, 323, 325, 330, 337, 347, 350, 368, 381, 390, 395, 419, 750, 751, 791, 792, 814, 825, 849, 850, 868, 869, 925, 931, 945, 949, 954, 956]}}, "density_of_states": {"bin_width_cm-1": 50, "percent_of_modes": [5, 13, 17, 12, 9, 6, 11, 6, 1, 0, 0, 0, 0, 0, 0, 4, 5, 3, 4, 3]}, "mean_frequency_cm-1": 318, "mean_frequency_by_element_cm-1": {"Gd": 121, "Mo": 298, "O": 426, "Br": 99}, "debye_temperature_of_the_mean_frequency_K": 609, "widest_gap_cm-1": 324, "branch_groups": [{"branches": 48, "range_cm-1": [0, 240], "kinetic_energy_percent": {"O": 34, "Br": 25, "Gd": 25, "Mo": 17}}, {"branches": 15, "range_cm-1": [271, 355], "kinetic_energy_percent": {"O": 91}}, {"branches": 1, "range_cm-1": [364, 368], "kinetic_energy_percent": {"O": 94}}, {"branches": 4, "range_cm-1": [379, 422], "kinetic_energy_percent": {"O": 86, "Mo": 13}}, {"branches": 16, "range_cm-1": [746, 976], "kinetic_energy_percent": {"O": 85, "Mo": 15}}], "zero_point_energy_meV_per_atom": 59.1, "vibrational_free_energy_meV_per_atom": {"50 K": 58, "100 K": 55, "200 K": 40, "298 K": 16, "600 K": -95, "1000 K": -298}, "vibrational_entropy_J_per_K_mol_atoms": {"50 K": 3.5, "100 K": 9.6, "200 K": 19.7, "298 K": 27.2, "600 K": 42.3, "1000 K": 54.4}, "isochoric_heat_capacity_J_per_K_mol_atoms": {"50 K": 5.9, "100 K": 11.8, "200 K": 17.3, "298 K": 19.9, "600 K": 23.1, "1000 K": 24.2}, "isochoric_specific_heat_at_298_K_J_per_g_K": 0.35, "mean_on_site_force_constant_N_per_m": {"Gd": 169, "Mo": 946, "O": 252, "Br": 59}, "rms_displacement_along_one_axis_at_298_K_Å": null, "rms_displacement_along_one_axis_at_0_K_Å": null, "rms_displacement_by_axis_at_298_K_Å": null}, "structure": {"cell": {"a": 6.911, "b": 7.283, "c": 11.048, "alpha": 105.4, "beta": 107.39, "gamma": 92.94}, "sites": [["Gd", "2i", 0.1099, 0.3487, 0.2323], ["Gd", "2i", 0.1474, 0.1226, 0.7316], ["Mo", "2i", 0.2314, 0.814, 0.1336], ["Mo", "2i", 0.2742, 0.5929, 0.6289], ["O", "2i", 0.1047, 0.0173, 0.1795], ["O", "2i", 0.1236, 0.6516, 0.2006], ["O", "2i", 0.1586, 0.7932, 0.7003], ["O", "2i", 0.1688, 0.7291, 0.9612], ["O", "2i", 0.1729, 0.5091, 0.4547], ["O", "2i", 0.2125, 0.4184, 0.7009], ["O", "2i", 0.4609, 0.3527, 0.3276], ["O", "2i", 0.5031, 0.1323, 0.7937], ["Br", "2i", 0.2422, 0.014, 0.482], ["Br", "2i", 0.31, 0.2869, 0.0207]], "relaxed_in": "r²SCAN", "starting_structure": "a calculated one from the Materials Project"}, "ground_state": {"method": "r²SCAN", "program": "dft", "energy_above_hull_meV_per_atom": 0, "magnetic_order": "ferrimagnetic", "kind_of_order_is_decided_in_this_method": false}, "notes_on_the_results": {"notes": ["No mode is imaginary at the wavevectors that were calculated. Between them the interpolation dips to 7i cm⁻¹ in a few modes, which is probably its own error. Calculated directly at q = (0, 1/8, −1/8), where it gave 3i, the lowest mode is 9 cm⁻¹.", "The zone's boundary is listed only where a wave doubles the cell. The softest mode there has 36% of its kinetic energy on Br, 34% on Gd, 16% on Mo and 14% on O, and moves the atoms mostly along b. Br moves furthest.", "The displacements are unsettled and may be far off, and the sums at 50 to 200 K are less sure than the rest, since they rest on the longest waves, which the interpolation makes too soft.", "The dispersion's lines are in the reciprocal axes of the conventional cell, and run from Γ up to the wave that doubles the primitive cell. A point with * is interpolated, which is least sure for the lowest branches, and can make a real mode imaginary. At ζ = 0 the longitudinal modes have their shift for that direction. Here the interpolation may well make the lowest modes too soft.", "The remaining notes are on the crystal's structure and ground state.", "Learned potentials relaxed some other structures of this formula and put them higher, and DFT didn't calculate them, so one may still be lower.", "The magnetic order is undecided, since the lowest states are too close to rank with confidence. Its opposed Gd moments are equal, as in an antiferromagnet, and it counts as ferrimagnetic only because no symmetry relates their sites."]}, "run_times": {"this_property": ["r²SCAN single point, 380 runs (spin-polarised): from 43 s (28 atoms, 64 k-points) to 7.5 min (56 atoms, 32 k-points) on 16 vCPUs, summing to 14 h.", "r²SCAN single point, 42 runs (224 atoms, 15 k-points, spin-polarised): 8.5 to 27 min each on 32 vCPUs, summing to 9.7 h.", "PBEsol+U single point, 2 runs (28 atoms, spin-polarised): 11 s (20 k-points) and 21 s (96 k-points) on 16 vCPUs (AMD EPYC).", "PBEsol+U relaxation (28 atoms, 20 k-points, spin-polarised, 7 steps): 27 s on 16 vCPUs (Intel Xeon).", "PBEsol+U single point with band energies, 2 runs (28 atoms, 96 k-points, spin-polarised): 36 s (bands at 52 k-points) and 78 s (bands at 109 k-points) on 16 vCPUs.", "PBEsol+U DFPT permittivity and Born charges with their ground state (28 atoms, 40 k-points, further k-points of its own for the field's response, spin-polarised): 4.1 min on 16 vCPUs (AMD EPYC).", "phonopy, phonon spectrum and thermal properties from given force constants (28 atoms): 36 s on 4 vCPUs (Intel Xeon).", "phonopy, phonon density of states from given force constants (28 atoms): 8 s on 4 vCPUs (Intel Xeon).", "phonopy, phonon dispersion from given force constants (28 atoms): 2 s on 4 vCPUs (Intel Xeon).", "Together these used 540 vCPU-hours."]}}